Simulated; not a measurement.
{"formula": "Cu6Zn", "space_group": "R-3", "property": "phonon-limited electrical resistivity", "method": {"name": "Harmonic phonons and their coupling to the electrons by linear response in r²SCAN, without spin–orbit coupling, and then the Boltzmann equation, whose result our own script scales to the converged plasma energy", "program": "dft", "known_error": "In our tests it gave 0.35 to 1.6 times the measured resistivities of 37 compounds, and typically 0.85 times."}, "notes": ["The mesh of phonons stands for a supercell 13 Å wide. The electrons' smearing of 0.4 eV, with which the phonons were calculated, can hide a weak charge-density wave. For the sums over the Fermi surface, the phonons and their coupling were interpolated onto a much denser mesh.", "The resistivity that is given without an axis is the inverse of the conductivity's mean over directions, the mean free path is a mean too, and the plasma energy a root mean square.", "The wire is a square one along the best of three directions at right angles, whose walls scatter every electron diffusely. Wires in other directions may differ: in our two tests on cubic metals, they gave up to 7% more in NiAl, and about twice as much in ReO₃.", "In our tests on 20 superconductors, λ in r²SCAN was typically 1.5 times the value inferred from experiment."], "caution": "The crystal's structure or ground state is in some doubt; see the notes after the results.", "values": {"resistivity_300K_microohm_cm": 2.3, "resistivity_by_axis_300K_microohm_cm": {"a": 2.3, "c": 2.4}, "resistivity_rise_300K_percent_per_K": 0.36, "resistivity_77K_microohm_cm": 0.36, "resistivity_of_8nm_wire_along_best_of_three_axes_300K_microohm_cm": 9.9, "current_weighted_mean_free_path_300K_nm": 30, "drude_lifetime_300K_fs": 25, "electronic_thermal_conductivity_by_wiedemann_franz_300K_W_per_m_K": 320, "plasma_energy_eV": 9.2, "plasma_energy_by_axis_eV": {"a": 9.3, "c": 9.2}, "root_mean_square_fermi_speed_1e6_m_per_s": 1.17, "states_of_both_spins_at_fermi_level_per_eV_per_atom": 0.28, "electron_phonon_coupling_lambda": 0.16, "transport_electron_phonon_coupling": 0.18, "phonon_energy_below_which_half_of_the_transport_coupling_lies_meV": 17, "phonon_energy_below_which_half_of_the_resistivity_at_77K_lies_meV": 16}, "structure": {"cell": {"a": 6.741, "c": 6.248}, "sites": [["Cu", "18f", 0.0465, 0.2375, 0.665], ["Zn", "3a", 0, 0, 0]], "relaxed_in": "r²SCAN", "starting_structure": "a guess, made by putting other elements into another crystal's structure, and relaxing or resizing it with learned potentials"}, "ground_state": {"method": "r²SCAN", "program": "dft", "energy_above_hull_meV_per_atom": 3, "magnetic_order": "none"}, "notes_on_the_results": {"notes": ["In μΩ cm, the resistivity is 1207 times the transport coupling, λ_tr, over the square of the plasma energy in eV, times 0.96 for how fully 300 K excites the phonons, and times 0.96 for the rest: the current favours the states that scatter least, and the bands change within kT of the Fermi level. The rise with temperature and the value at 77 K are by Ziman's formula, which at 77 K lay 10 to 80% above the full Boltzmann equation in our tests.", "The mean free path isn't scaled to the converged plasma energy, and its convergence with the mesh for the Fermi surface wasn't checked. With an eighth of the points on the mesh for the Fermi surface, the resistivity comes out 1% lower, and the wire's differs by under 1%. The full mesh's density of states is within 3% of the converged one. The phonons' own mesh wasn't refined. The phonons were calculated directly at none of the wavevectors that would double the primitive cell, so an instability there could be missed.", "The remaining notes are on the crystal's structure and ground state.", "Learned potentials relaxed some other structures of this formula and put them higher, and DFT didn't calculate them, so one may still be lower."]}, "run_times": {"this_property": ["r²SCAN single point, 2 runs (7 atoms): 18 s (5×5×5 k-mesh) and 27 s (11×11×11 k-mesh) on 4 vCPUs (Intel Xeon).", "r²SCAN relaxation (7 atoms, 540 k-points, 6 steps): 8 s on 16 vCPUs (Intel Xeon).", "r²SCAN DFPT electron–phonon coupling with its ground state, Boltzmann resistivity and Eliashberg equations (7 atoms, 9×9×9 k-mesh, 3×3×3 q-mesh, 20×20×20 fine k- and q-mesh): 12 min on 60 vCPUs (Intel Xeon).", "Together these used 12 vCPU-hours."]}}